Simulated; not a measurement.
{"formula": "YIr4Ge6", "space_group": "I-42m", "property": "Bader charges", "method": {"name": "r²SCAN, with Bader's analysis of the density", "program": "our DFT code", "known_error": "In our tests on over 100 crystals, our DFT code's and VASP's mean charges of an element differed by 0.01 e in the median, and by about 0.3 e at most, in perchlorates, where our DFT code's match a calculation with all the electrons."}, "notes": ["A Bader charge is not an oxidation state: in a salt it's usually smaller, and in an alloy it also counts how the atoms share the space.", "Our own script averages the atoms' charges, and gives any maximum of the density on a bond between two like atoms of a non-metal or metalloid to those atoms.", "Electrons between the atoms, as in an electride, count as an atom's unless the density has a maximum there.", "The values leave out spin–orbit coupling."], "structure": {"cell": {"a": 6.606, "c": 8.952}, "sites": [["Y", "2a", 0, 0, 0], ["Ir", "8i", 0.1868, 0.1868, 0.4152], ["Ge", "4c", 0, 0.5, 0], ["Ge", "8i", 0.1648, 0.1648, 0.6968]], "relaxed_in": "r²SCAN", "starting_structure": "a calculated one from the Alexandria database"}, "values": {"mean_charges_e": {"Y": 1.85, "Ir": -0.99, "Ge": 0.35}, "mean_basin_volumes_Å3": {"Y": 15.0, "Ir": 20.6, "Ge": 16.3}}, "ground_state": {"method": "r²SCAN", "program": "our DFT code", "energy_above_hull_meV_per_atom": 16, "magnetic_order": "none"}, "run_times": {"this_property": ["Our DFT code, r²SCAN single point with Bader charges (11 atoms, 8×8×8 k-mesh): 44 s on 4 vCPUs (AMD EPYC)."]}}